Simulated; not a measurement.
{"formula": "CoPO4", "space_group": "C222_1", "property": "phonon spectrum", "method": {"name": "harmonic phonons by finite displacements in r²SCAN+U", "program": "The DFT code for the forces and phonopy 4.13 for the dynamical matrices, with our own scripts for the force constants, their interpolation and the sums", "known_error": "In our tests of r²SCAN on magnetic insulators, mostly with a U, the highest optical frequency at Γ, without any longitudinal shift, was typically 1% from the measured one and at worst 35% (17 crystals), and the entropy, which lacks the spins' part, up to 22% too low (4). Those tests had phonopy's usual interpolation, and not this one, which hasn't been tested against measurement. It's least sure for the softest sound waves, which it can make too stiff or too soft, and so for the displacements, above all in layers, chains or molecules."}, "notes": ["The force constants are from frozen waves at 6 distinct wavevectors, on a superlattice that is at least 10 Å across.", "The LO–TO splitting is from Born charges and ε∞ found by perturbation theory with PBEsol+U, on the crystal as relaxed in PBEsol+U, with a U of 3.32 eV on Co, so the longitudinal modes and the highest frequency are less sure than the rest.", "The optical frequencies at Γ are without the shift of the longitudinal modes.", "The sums over the modes are given whether or not the crystal survives to each temperature, and leave out anharmonicity, thermal expansion and the spins' part.", "An instability between the calculated wavevectors could be missed, as could a weak one to a uniform strain.", "The Debye temperature is that of a Debye spectrum with the same mean frequency, and can lie far from the usual one, which rests on the sound waves.", "Wavevectors q are in the reciprocal axes of the conventional cell.", "The remaining notes are on the crystal's structure and ground state.", "In our tests on oxides, the gap in r²SCAN with a U missed measured ones by 0.5 eV on average, and was about as often too wide as too narrow.", "r²SCAN+U can choose the wrong magnetic order, or give one to a crystal that really has none."], "caution": "The crystal's structure or ground state is in some doubt; see the notes after the results.", "values": {"has_imaginary_modes": false, "highest_frequency_cm-1": 1145, "optical_frequencies_at_gamma_cm-1": [55, 92, 106, 126, 138, 146, 155, 240, 276, 295, 324, 326, 328, 329, 340, 374, 376, 467, 478, 578, 593, 607, 614, 646, 661, 956, 978, 984, 985, 996, 1015, 1020, 1117], "highest_longitudinal_frequency_at_gamma_cm-1": 1135, "frequencies_at_zone_boundary_cm-1": {"q = (1/2, 1/2, 1/2)": [35, 35, 48, 48, 107, 107, 141, 141, 157, 157, 234, 234, 302, 302, 324, 324, 348, 348, 397, 397, 482, 482, 598, 598, 600, 600, 654, 654, 962, 962, 987, 987, 1020, 1020, 1121, 1121], "q = (1, 0, 0)": [35, 43, 51, 53, 112, 125, 126, 134, 152, 174, 204, 225, 267, 284, 345, 347, 357, 374, 391, 399, 490, 507, 590, 591, 603, 605, 634, 649, 947, 952, 990, 1002, 1019, 1025, 1123, 1133], "q = (1/2, 1/2, 0)": [48, 48, 77, 84, 107, 108, 116, 133, 133, 169, 221, 250, 295, 304, 329, 332, 344, 350, 398, 399, 476, 495, 591, 594, 596, 607, 644, 658, 962, 968, 984, 994, 1018, 1020, 1104, 1145], "q = (0, 0, 1/2)": [58, 58, 64, 64, 96, 96, 108, 108, 158, 158, 263, 263, 316, 316, 329, 329, 358, 358, 379, 379, 471, 471, 589, 589, 610, 610, 663, 663, 979, 979, 994, 994, 1016, 1016, 1112, 1112], "q = (1, 0, 1/2)": [67, 67, 86, 86, 103, 103, 118, 118, 155, 155, 220, 220, 278, 278, 345, 345, 364, 364, 398, 398, 493, 493, 583, 583, 611, 611, 645, 645, 952, 952, 997, 997, 1022, 1022, 1123, 1123]}, "dispersion_cm-1": {"(ζ, 0, 0)": {"ζ = 0": [0, 0, 0, 55, 92, 108, 126, 138, 147, 155, 240, 276, 295, 326, 328, 329, 340, 369, 374, 376, 467, 478, 588, 593, 607, 614, 646, 663, 956, 978, 984, 996, 1015, 1020, 1096, 1135], "ζ = 1/2*": [33, 39, 69, 88, 101, 108, 119, 127, 145, 151, 222, 253, 291, 301, 330, 346, 354, 359, 391, 394, 480, 489, 580, 582, 608, 615, 642, 656, 941, 975, 990, 1006, 1017, 1025, 1101, 1137], "ζ = 1": [35, 43, 51, 53, 112, 125, 126, 134, 152, 174, 204, 225, 267, 284, 345, 347, 357, 374, 391, 399, 490, 507, 590, 591, 603, 605, 634, 649, 947, 952, 990, 1002, 1019, 1025, 1123, 1133]}, "(0, ζ, 0)": {"ζ = 0": [0, 0, 0, 55, 92, 106, 127, 138, 146, 155, 240, 293, 295, 324, 326, 328, 331, 340, 374, 376, 467, 513, 578, 593, 607, 614, 646, 661, 956, 978, 985, 996, 1007, 1020, 1117, 1124], "ζ = 1/2*": [33, 42, 73, 83, 91, 108, 121, 136, 140, 163, 221, 254, 265, 307, 330, 347, 350, 368, 377, 401, 471, 514, 582, 594, 598, 603, 640, 662, 949, 963, 995, 1004, 1012, 1025, 1116, 1127], "ζ = 1": [35, 43, 51, 53, 112, 125, 126, 134, 152, 174, 204, 225, 267, 284, 345, 347, 357, 374, 391, 399, 490, 507, 590, 591, 603, 605, 634, 649, 947, 952, 990, 1002, 1019, 1025, 1123, 1133]}, "(0, 0, ζ)": {"ζ = 0": [0, 0, 0, 56, 96, 106, 126, 138, 146, 174, 240, 276, 313, 324, 328, 329, 340, 370, 374, 376, 467, 478, 578, 600, 607, 614, 658, 661, 978, 984, 985, 995, 1015, 1020, 1094, 1117], "ζ = 1/4*": [35, 37, 41, 65, 95, 98, 124, 124, 147, 169, 248, 273, 313, 322, 328, 328, 347, 367, 377, 377, 468, 475, 581, 597, 609, 612, 660, 662, 978, 981, 990, 995, 1015, 1018, 1101, 1117], "ζ = 1/2": [58, 58, 64, 64, 96, 96, 108, 108, 158, 158, 263, 263, 316, 316, 329, 329, 358, 358, 379, 379, 471, 471, 589, 589, 610, 610, 663, 663, 979, 979, 994, 994, 1016, 1016, 1112, 1112]}}, "density_of_states": {"bin_width_cm-1": 100, "percent_of_modes": [13, 15, 9, 18, 5, 7, 11, 0, 0, 10, 7, 5]}, "mean_frequency_cm-1": 474, "mean_frequency_by_element_cm-1": {"Co": 244, "P": 612, "O": 497}, "debye_temperature_of_the_mean_frequency_K": 910, "widest_gap_cm-1": 276, "branch_groups": [{"branches": 10, "range_cm-1": [0, 174], "kinetic_energy_percent": {"O": 58, "Co": 30, "P": 12}}, {"branches": 10, "range_cm-1": [204, 404], "kinetic_energy_percent": {"O": 69, "Co": 22}}, {"branches": 2, "range_cm-1": [467, 514], "kinetic_energy_percent": {"O": 87}}, {"branches": 4, "range_cm-1": [578, 616], "kinetic_energy_percent": {"O": 61, "P": 29}}, {"branches": 2, "range_cm-1": [634, 664], "kinetic_energy_percent": {"O": 66, "P": 24, "Co": 10}}, {"branches": 6, "range_cm-1": [940, 1026], "kinetic_energy_percent": {"O": 75, "P": 25}}, {"branches": 2, "range_cm-1": [1094, 1145], "kinetic_energy_percent": {"O": 65, "P": 35}}], "zero_point_energy_meV_per_atom": 88.2, "vibrational_free_energy_meV_per_atom": {"50 K": 88, "100 K": 85, "200 K": 75, "298 K": 59, "600 K": -24, "1000 K": -185}, "vibrational_entropy_J_per_K_mol_atoms": {"50 K": 2.5, "100 K": 6.3, "200 K": 13.3, "298 K": 19.1, "600 K": 32.6, "1000 K": 44.2}, "isochoric_heat_capacity_J_per_K_mol_atoms": {"50 K": 3.9, "100 K": 7.5, "200 K": 12.8, "298 K": 16.4, "600 K": 21.6, "1000 K": 23.6}, "isochoric_specific_heat_at_298_K_J_per_g_K": 0.64, "mean_on_site_force_constant_N_per_m": {"Co": 327, "P": 926, "O": 343}, "rms_displacement_along_one_axis_at_298_K_Å": {"Co": 0.13, "P": 0.125, "O": 0.157}, "rms_displacement_along_one_axis_at_0_K_Å": {"Co": 0.049, "P": 0.048, "O": 0.069}, "rms_displacement_by_axis_at_298_K_Å": {"Co": {"a": 0.123, "b": 0.125, "c": 0.14}, "P": {"a": 0.129, "b": 0.115, "c": 0.129}, "O": {"a": 0.165, "b": 0.157, "c": 0.149}}}, "structure": {"cell": {"a": 7.188, "b": 7.348, "c": 6.531}, "sites": [["Co", "4a", 0.1803, 0, 0], ["P", "4b", 0, 0.3132, 0.25], ["O", "8c", 0.0268, 0.1952, 0.0575], ["O", "8c", 0.1717, 0.4343, 0.2813]], "relaxed_in": "r²SCAN+U (U = 2.3 eV on Co)", "starting_structure": "a calculated one from the Open Quantum Materials Database"}, "ground_state": {"method": "r²SCAN+U", "program": "dft", "energy_above_hull_meV_per_atom": 67, "magnetic_order": "antiferromagnetic"}, "notes_on_the_results": {"notes": ["For the interpolation, each force constant, apart from the dipoles' part, which is summed by Ewald's method, is shared among its pair's periodic images, with weights that fall as the seventh power of their distance, and the shares are then adjusted to meet Born and Huang's conditions of rotational invariance and zero stress. That leaves the modes at the superlattice's own wavevectors as they were calculated.", "The zone's boundary is listed only where a wave doubles the cell. The softest mode there has 49% of its kinetic energy on O, 32% on Co and 19% on P. O moves furthest.", "The forces are those of its calculated antiferromagnetic order at 0 K.", "The dispersion's lines are in the reciprocal axes of the conventional cell, and run from Γ up to the wave that doubles the primitive cell. A point with * is interpolated, which is least sure for the lowest branches, and can make a real mode imaginary, or an imaginary one real. At ζ = 0 the longitudinal modes have their shift for that direction.", "The remaining notes are on the crystal's structure and ground state.", "Another structure of this formula, one from the Materials Project in space group Cmcm, lies 52 meV per atom below the crystal.", "Another structure of this formula, one from the Materials Project in space group Pnma, lies 45 meV per atom below the crystal."]}, "run_times": {"this_property": ["r²SCAN+U single point, 85 runs (spin-polarised): from 16 s (12 atoms, 6×6×6 k-mesh) to 2.5 min (24 atoms, 108 k-points) on 16 vCPUs, summing to 99 min.", "PBEsol+U single point, 5 runs (12 atoms, spin-polarised): from 11 s (32 k-points, light settings) to 47 s (200 k-points) on 4 vCPUs (Intel Xeon), summing to 1.8 min.", "PBEsol+U search for the lowest filling of the orbitals, 2 runs (12 atoms, 3×3×3 k-mesh, spin-polarised, light settings): 18 to 21 s each on 4 vCPUs (Intel Xeon).", "PBEsol+U relaxation (12 atoms, 60 k-points, spin-polarised, 6 steps): 15 s on 16 vCPUs (Intel Xeon).", "PBEsol+U single point with band energies (12 atoms, 200 k-points, bands at 91 k-points, spin-polarised): 29 s on 16 vCPUs (Intel Xeon).", "PBEsol+U single point with band energies (12 atoms, 200 k-points, bands at 13 k-points, spin-polarised): 55 s on 4 vCPUs (Intel Xeon).", "PBEsol+U DFPT permittivity and Born charges with their ground state (12 atoms, 144 k-points, further k-points of its own for the field's response, spin-polarised): 72 s on 16 vCPUs (Intel Xeon).", "phonopy, phonon spectrum and thermal properties from given force constants (12 atoms): 4 s on 4 vCPUs (AMD EPYC).", "phonopy, phonon spectrum and thermal properties from given force constants (12 atoms): 13 s on 1 vCPU (Intel Xeon).", "phonopy, phonon density of states from given force constants (12 atoms): 4 s on 1 vCPU (Intel Xeon).", "phonopy, phonon dispersion from given force constants (12 atoms): 1 s on 1 vCPU (Intel Xeon).", "Together these used 27 vCPU-hours."]}}